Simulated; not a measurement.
{"formula": "CaVF4", "space_group": "I4_1md", "property": "refractive index and optical absorption", "method": {"name": "r²SCAN+U by independent particles, moved to HSE06's gap, without excitons, local fields, phonons or spin–orbit coupling", "program": "dft", "known_error": "We have no test on magnets, and in our tests on 54 other crystals with direct gaps over 1.2 eV, it missed the refractive index measured below the gap by 3% on average."}, "notes": ["In a magnet one shift for all transitions is crude, and those within an ion's own shell, which colour many such crystals, are missing.", "The onsets share the error of HSE06's gap. In our tests on 44 magnetic insulators of 3d metals, HSE06 missed the measured gap, mostly an edge of absorption, by 0.7 eV on average, and was usually too wide.", "The remaining notes are on the crystal's structure and ground state.", "In our tests on five chlorides and bromides, the gap in r²SCAN with a U was up to 1.5 eV too narrow. We have tested no fluoride, whose gap may be several eV too narrow.", "r²SCAN+U can choose the wrong magnetic order, or give one to a crystal that really has none."], "caution": "The crystal's structure or ground state is in some doubt; see the notes after the results.", "values": {"refractive_index_at_long_wavelengths": 1.48, "electronic_permittivity": 2.19, "refractive_index_at_589_nm": 1.49, "refractive_index_at_589_nm_by_polarisation": {"across c": 1.48, "along c": 1.51}, "birefringence_at_long_wavelengths": 0.022, "birefringence_at_589_nm": 0.022, "abbe_number": 68, "onset_of_direct_absorption_at_1_per_μm_eV": 4.66, "onset_above_band_gap_eV": 1.23, "onset_of_direct_absorption_at_10_per_μm_eV": 9.46, "direct_absorption_at_589_nm_per_μm": 0, "efficiency_of_an_ideal_solar_cell_0.5_μm_thick_by_direct_absorption_percent": 0.0}, "structure": {"cell": {"a": 7.058, "c": 6.789}, "sites": [["Ca", "4a", 0, 0, 0], ["V", "4a", 0, 0, 0.4988], ["F", "8b", 0, 0.1893, 0.2655], ["F", "8b", 0, 0.1988, 0.736]], "relaxed_in": "r²SCAN+U (U = 1 eV on V)", "starting_structure": "a calculated one from the Alexandria database"}, "ground_state": {"method": "r²SCAN+U", "program": "dft", "energy_above_hull_meV_per_atom": 55, "magnetic_order": "ferromagnetic", "kind_of_order_is_decided_in_this_method": false}, "notes_on_the_results": {"notes": ["Every transition is moved up by 1.05 eV, which makes the least direct gap 3.43 eV, as in HSE06. That is also its band gap.", "The transition across r²SCAN+U's least direct gap, at Γ, is forbidden or nearly so: its Kane energy 2|p|²/m is under 0.01 eV. No transition at that point up to 3.0 eV higher has a mean Kane energy of 1 eV.", "Direct absorption that is under 1 per μm, but can still matter in a thick piece, begins at the least direct gap of 3.43 eV.", "The polarisations' onsets lie close together: their spread, from where one reaches 1 per μm to where all do, is 0.03 eV.", "Up to 10 eV, the mean ε₂, smoothed, has peaks of 0.23 at 4.9 eV and 0.17 at 6.2 eV.", "The remaining notes are on the crystal's structure and ground state.", "The crystal's relaxation began in space group Fdd2 with 12 atoms in the primitive cell, and ended within 0.03 Å of the higher symmetry of space group I4_1md.", "The magnetic order is undecided, since the lowest states are too close to rank with confidence.", "The gap depends on the order: in r²SCAN+U and on the same k-points, another state, with opposed spins and no net moment, has a gap that is 0.20 eV wider."]}, "run_times": {"this_property": ["HSE06 single point with band energies (12 atoms, 45 k-points, bands at 6 k-points, spin-polarised): 61 s on 16 vCPUs (AMD EPYC).", "r²SCAN+U single point with independent-particle optics, 2 runs (12 atoms, 6×6×6 k-mesh, spin-polarised): 94 s (1 k-point for the optics, 38 empty bands) and 10 min (57 empty bands) on 4 vCPUs (AMD EPYC).", "Together these used 65 vCPU-minutes."]}}